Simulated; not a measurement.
{"formula": "CuMg30ZnO32", "space_group": "P4/mmm", "property": "relaxed structure and formation energy", "method": {"name": "r²SCAN", "program": "dft", "known_error": "On oxides and halides in our tests, it missed measured formation enthalpies by 0.07 eV per atom and volumes by 1% on average. Its competing phases and elements may have used any of our builds. Put on one zero, their energies agreed within 0.13 meV per atom in nine of ten, but about one magnetic run in fifty ended in another state."}, "notes": ["A learned potential took the relaxation's first steps, and DFT finished it. No distortion of lower symmetry was looked for, except any that an order of spins or orbitals brings, so the crystal may be unstable against one.", "The hull is built from a list of measured and predicted phases of these elements, in the same method. Most of those were relaxed by a learned potential and then loosely by DFT, which in a few left the potential's cell as it was.", "In our tests the cohesive energies of 22 transition metals missed by 0.4 eV per atom on average, and a compound carries its elements' errors in proportion.", "A label such as Mg1 counts that element's sites, in the structure's order.", "The formation energy is relative to fcc Cu, hcp Mg, hcp Zn and O₂ molecules.", "Our list of phases has no other structure of this formula, so none was compared.", "The relaxed crystal is itself among the listed phases, one from the Materials Project.", "r²SCAN can choose the wrong magnetic order, or give one to a crystal that really has none."], "caution": "Some of these results are doubtful; see the notes after them.", "values": {"formation_energy_eV_per_atom": -2.851, "energy_above_hull_meV_per_atom": 11, "cohesive_energy_eV_per_atom": 5.16, "band_gap_eV": 0.84, "density_g_per_cm3": 3.82, "volume_Å3_per_atom": 9.31, "magnetic_order": "antiferromagnetic", "kind_of_order_is_decided_in_this_method": true, "net_moment_μB_per_formula_unit": 0.0, "dimensions_of_bonding": 3, "is_polar": false, "nearest_neighbours_Å": {"Cu–O": 2.01, "Mg–O": 2.04, "Zn–O": 2.11}, "neighbours": {"Cu": "6 O (2 at 2.01 and 4 at 2.17 Å) [CuO₆ octahedron]", "Mg1, Mg2, Mg3, Mg4, Mg5, Mg6, Mg7 and Mg8": "6 O at 2.04 to 2.11 Å [MgO₆ octahedron]", "Zn": "6 O (4 at 2.11 and 2 at 2.19 Å) [ZnO₆ octahedron]", "O1": "1 Cu at 2.01 Å, 4 Mg at 2.11 Å and 1 Zn at 2.19 Å", "O2, O3, O6, O7 and O8": "6 Mg at 2.08 to 2.11 Å", "O4": "5 Mg (1 at 2.04, 2 at 2.08 and 2 at 2.10 Å) and 1 Cu at 2.17 Å", "O5": "5 Mg at 2.11 Å and 1 Zn at 2.11 Å"}, "shortest_distances_of_other_pairs_Å": {"Mg–Mg": 2.96, "Cu–Mg": 2.96, "Mg–Zn": 2.98}, "lowest_mixture_of_other_formulas": [{"formula": "MgO", "space_group": "Fm-3m", "share_of_atoms": 0.938, "formation_energy_eV_per_atom": -2.973, "structure_is_from": "the Materials Project"}, {"formula": "CuO", "space_group": "C2/c", "share_of_atoms": 0.031, "formation_energy_eV_per_atom": -0.771, "structure_is_from": "the Materials Project"}, {"formula": "ZnO", "space_group": "P6_3mc", "share_of_atoms": 0.031, "formation_energy_eV_per_atom": -1.636, "structure_is_from": "the Materials Project"}], "energy_above_that_mixture_meV_per_atom": 11}, "structure": {"cell": {"a": 8.428, "c": 8.388}, "sites": [["Cu", "1a", 0, 0, 0], ["Mg", "1c", 0.5, 0.5, 0], ["Mg", "1d", 0.5, 0.5, 0.5], ["Mg", "2e", 0, 0.5, 0.5], ["Mg", "2f", 0, 0.5, 0], ["Mg", "4j", 0.2494, 0.2494, 0], ["Mg", "4k", 0.2498, 0.2498, 0.5], ["Mg", "8s", 0.2505, 0, 0.2479], ["Mg", "8t", 0.25, 0.5, 0.2498], ["Zn", "1b", 0, 0, 0.5], ["O", "2g", 0, 0, 0.2394], ["O", "2h", 0.5, 0.5, 0.2505], ["O", "4i", 0, 0.5, 0.2515], ["O", "4l", 0.2575, 0, 0], ["O", "4m", 0.2498, 0, 0.5], ["O", "4n", 0.2508, 0.5, 0], ["O", "4o", 0.2498, 0.5, 0.5], ["O", "8r", 0.2494, 0.2494, 0.2502]], "relaxed_in": "r²SCAN", "before_relaxation": {"source": "a calculated one from the Materials Project", "space_group": "P4/mmm", "cell": {"a": 8.517, "c": 8.518}, "sites": [["Cu", "1a", 0, 0, 0], ["Mg", "1c", 0.5, 0.5, 0], ["Mg", "1d", 0.5, 0.5, 0.5], ["Mg", "2e", 0, 0.5, 0.5], ["Mg", "2f", 0, 0.5, 0], ["Mg", "4j", 0.2493, 0.2493, 0], ["Mg", "4k", 0.2499, 0.2499, 0.5], ["Mg", "8s", 0.2498, 0, 0.2492], ["Mg", "8t", 0.2498, 0.5, 0.2499], ["Zn", "1b", 0, 0, 0.5], ["O", "2g", 0, 0, 0.2494], ["O", "2h", 0.5, 0.5, 0.2501], ["O", "4i", 0, 0.5, 0.2501], ["O", "4l", 0.2542, 0, 0], ["O", "4m", 0.2526, 0, 0.5], ["O", "4n", 0.2501, 0.5, 0], ["O", "4o", 0.2501, 0.5, 0.5], ["O", "8r", 0.2494, 0.2494, 0.25]]}}, "notes_on_the_results": {"notes": ["Through its 6 O, Cu shares edges with 12 Mg, and corners with 4 Mg and 2 Zn. Through its 6 O, each Mg shares edges with 0 to 1 Cu, 10 to 12 Mg and 0 to 1 Zn, and corners with 0 to 2 Cu, 4 to 6 Mg (Mg–O–Mg 176 to 180°) and 0 to 2 Zn. Through its 6 O, Zn shares edges with 12 Mg, and corners with 2 Cu and 4 Mg.", "The spins lie 8.4 Å or more apart and hardly couple, so they would be paramagnetic at all but the lowest temperatures.", "Whether the band gap is direct is left open, since the calculated cell, of 128 atoms, is nearly 64 copies of a smaller one, whose bands it folds together.", "Without a U, the gap in r²SCAN of a compound with moments on an open d shell can be several times too narrow."]}, "run_times": {"relaxation_and_ground_state": ["The learned potential PET-MAD, first guess at the structure, which DFT may not use (64 atoms): 13 s on 4 vCPUs (Intel Xeon).", "r²SCAN single point, 13 runs (spin-polarised): from 11 s (64 atoms, 3×3×3 k-mesh, light settings) to 72 s (128 atoms, 75 k-points) on 16 vCPUs, summing to 6.7 min.", "r²SCAN single point (64 atoms, 3×3×3 k-mesh, light settings): 24 s on 4 vCPUs (Intel Xeon).", "r²SCAN relaxation (64 atoms, 36 k-points, spin-polarised, 8 steps): 43 s on 16 vCPUs (AMD EPYC).", "r²SCAN single point with band energies, 2 runs (128 atoms, 75 k-points, spin-polarised): 94 s (bands at 16 k-points) and 2.9 min (bands at 32 k-points) on 16 vCPUs (AMD EPYC).", "Together these used 3.2 vCPU-hours."]}}